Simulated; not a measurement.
{"formula": "Cs3Cu2NpCl9", "space_group": "P-3m1", "property": "magnetic ground state among collinear orders", "method": {"name": "r²SCAN+U+rVV10 (U = 3 eV on Cu)", "program": "dft", "known_error": "It can choose the wrong order, or give one to a crystal that really has none, and on three antiferromagnets of divalent Cu in our tests, r²SCAN with a U made the strongest coupling 1.3 to 1.9 times the measured one."}, "notes": ["The moments are spins alone, and a site's is that within a sphere whose radius is about 0.4 of its atom's shortest bond.", "The values with spin–orbit coupling rest on a further run, with no atom moved and the spins started along c. All the others leave it out. A small change in an actinide's spin doesn't show that the coupling matters little.", "A partly filled 5f shell has several states in r²SCAN, and a calculation can end in one that is up to 0.1 eV per atom above the lowest, with another gap and another ranking of the magnetic orders.", "The moments on neptunium are the spins alone, without the orbital moment, which opposes the spin and is usually as large or larger. The real moments on neptunium, and their order, may be quite different, or they may vanish.", "r²SCAN puts the filled 5f levels of neptunium too high and the empty ones too low, so the real gap may be much wider than r²SCAN's, as it was by 1.5 to 2 eV in our tests of three dioxides.", "The nearest spins form triangles, whose three spins can't all be opposed. So a non-collinear order, which this search leaves out, may be lower."], "caution": "Some of these results are doubtful; see the notes after them.", "structure": {"cell": {"a": 7.343, "c": 9.018}, "sites": [["Cs", "1a", 0, 0, 0], ["Cs", "2d", "1/3", "2/3", 0.314], ["Cu", "2d", "1/3", "2/3", 0.8979], ["Np", "1b", 0, 0, 0.5], ["Cl", "3e", 0.5, 0, 0], ["Cl", "6i", 0.1684, 0.8316, 0.6656]], "relaxed_in": "r²SCAN+U+rVV10 (U = 3 eV on Cu)", "starting_structure": "a calculated one from the Alexandria database"}, "values": {"magnetic_order": "antiferromagnetic", "kind_of_order_is_decided_in_this_method": false, "net_moment_μB_per_formula_unit": 0.0, "site_moments_μB": {"Np": [2.91, -2.91]}, "with_spin_orbit": {"sizes_of_spin_moments_μB": {"Np": 2.76}}, "without_it_on_the_same_k_points": {"sizes_of_spin_moments_μB": {"Np": 2.91}}, "list_of_orders": [{"order": "the ground state's order (spins opposed in 2/3 of the Np–Np pairs at 7.34 Å and all at 9.02 Å)", "energy_meV_per_magnetic_atom": -0.7}, {"order": "spins opposed in 2/3 of the Np–Np pairs at 7.34 Å and none at 9.02 Å", "energy_meV_per_magnetic_atom": -0.4}, {"order": "parallel spins", "energy_meV_per_magnetic_atom": 0}, {"order": "spins opposed in none of the Np–Np pairs at 7.34 Å and all at 9.02 Å", "energy_meV_per_magnetic_atom": 0.1}]}, "ground_state": {"method": "r²SCAN+U+rVV10", "program": "dft", "energy_above_hull_meV_per_atom": 39}, "notes_on_the_results": {"notes": ["By their coarse meshes of k-points, the list's energies can be several meV off.", "The crystal's relaxation moved far from the starting structure.", "The magnetic order is undecided, since the lowest states are too close to rank with confidence. One of them has a net moment of 3.0 μB per formula unit, and the values are for another. Spins are opposed in 2/3 of the Np–Np pairs at 7.34 Å and in all at 9.02 Å. The spins form alternating (011) layers, 5.2 Å apart. With its spins parallel, the net moment is 3.00 μB per formula unit, which counts the spin outside the spheres too. The spins lie 7.3 Å or more apart and hardly couple, so they would be paramagnetic at all but the lowest temperatures.", "This is the lowest state found from nine collinear starts. The list's distances and energies, per Np, are from rougher runs with fewer k-points, on the structure relaxed from parallel spins. With the full k-points, and relaxed only where that promised a gain, this state lies 0.7 meV per Np below parallel spins. Relaxing this order promised next to no gain, so its structure is the one to which the parallel start relaxed. The gap depends on the order: in r²SCAN+U+rVV10 and on the same k-points, another state, with a net moment of 3.0 μB per formula unit, has a gap that is 0.09 eV narrower. The list leaves out the state without moments, which lies at +2421.", "The ground state's band edges weren't searched for again with spin–orbit coupling, so its gap with that may be too wide."]}}